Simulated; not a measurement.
{"formula": "CrCo5Al4", "space_group": "P4/mmm", "property": "magnetic ground state among collinear orders", "method": {"name": "r²SCAN", "program": "dft", "known_error": "On metals of V to Ni other than oxides and halides in our tests, it told rightly whether a magnet has a net moment or is an antiferromagnet in 82 of 96, made strong magnets' net moments 14% too large on average, and gave moments to 13 of 22 that have no magnetic order. Its competing phases and elements may have used any of our builds. Put on one zero, their energies agreed within 0.13 meV per atom in nine of ten, but about one magnetic run in fifty ended in another state."}, "notes": ["The moments are spins alone, and a site's is that within a sphere whose radius is about 0.4 of its atom's shortest bond.", "A label such as Co1 counts that element's sites, in the structure's order.", "The polarisation is averaged over about 0.1 eV.", "Moments that are too large can reverse the polarisation's sign, as they do in iron.", "r²SCAN puts the magnetic metals Cr, Fe and Co too low in energy beside many of their compounds, so one that has been made can seem unstable, most of all where that element is among its competing phases.", "In our tests r²SCAN made most magnetic metals' net moments too large, a few by over half. A weak moment can be several times too large, and even a large one may not be real."], "caution": "Some of these results are doubtful; see the notes after them.", "values": {"magnetic_order": "ferromagnetic", "kind_of_order_is_decided_in_this_method": false, "net_moment_μB_per_formula_unit": 3.69, "magnetisation_T": 0.38, "site_moments_μB": {"Cr": 1.6, "Co1": 0.25, "Co2": 1.14, "Co3": -0.06, "Al1": -0.03}, "spin_polarisation_at_fermi_level_percent": 68, "list_of_orders": [{"order": "parallel spins", "energy_meV_per_magnetic_atom": 0}, {"order": "spins opposed in none of the Co2–Cr pairs at 2.44 Å, none of the Co2–Co2 pairs at 2.81 Å and all at 11.45 Å", "energy_meV_per_magnetic_atom": 1.5}, {"order": "spins opposed in 1/4 of the Co2–Cr pairs at 2.44 Å, none of the Co2–Co2 pairs at 2.81 Å and half at 11.45 Å (2.0 μB on Cr)", "energy_meV_per_magnetic_atom": 27}, {"order": "spins opposed in all of the Co2–Cr pairs at 2.44 Å, none of the Co2–Co2 pairs at 2.81 Å and none at 11.45 Å (2.1 μB on Cr and 0.9 μB on Co)", "energy_meV_per_magnetic_atom": 241}]}, "structure": {"cell": {"a": 2.824, "c": 14.262}, "sites": [["Cr", "1a", 0, 0, 0], ["Co", "1d", 0.5, 0.5, 0.5], ["Co", "2h", 0.5, 0.5, 0.0985], ["Co", "2h", 0.5, 0.5, 0.3016], ["Al", "2g", 0, 0, 0.1995], ["Al", "2g", 0, 0, 0.4003]], "relaxed_in": "r²SCAN", "starting_structure": "a calculated one from the Alexandria database"}, "ground_state": {"method": "r²SCAN", "program": "dft", "energy_above_hull_meV_per_atom": 43}, "notes_on_the_results": {"notes": ["By their coarse meshes of k-points, the list's energies can be several meV off.", "The magnetic order is undecided, since the lowest states are too close to rank with confidence. One of them has opposed spins and no net moment, and the values are for another.", "This is the lowest state found from 20 collinear starts. The list's distances and energies, per magnetic atom, are from rougher runs with fewer k-points, on the structure relaxed from parallel spins. With the full k-points, and relaxed only where that promised a gain, the best other state lies 1.7 meV per magnetic atom higher. The list leaves out further states, from +64 up. The atoms that count as magnetic here are all of the Cr and 2/5 of the Co."]}}